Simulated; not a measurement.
{"formula": "Te2SO4F6", "space_group": "P2_12_12_1", "property": "spin–orbit splittings at the band edges", "method": {"name": "r²SCAN with spin–orbit coupling", "program": "dft", "known_error": "In our tests on 11 semiconductors with no atom heavier than tellurium, r²SCAN's split-off energies were typically 5% under the measured ones (in Carrier and Wei, arXiv:cond-mat/0403409), while its gaps are usually too narrow, and its spin splittings have had only one test against measurement (Sakano et al., arXiv:1205.3005)."}, "notes": ["The bands, and so the gap, were made self-consistent with spin–orbit coupling, with no atom moved.", "Coordinates of k are in the reciprocal axes of the conventional cell.", "The remaining notes are on the crystal's structure and ground state.", "The gap in r²SCAN is typically 20 to 30% too narrow, by our tests.", "With spin–orbit coupling a gap in r²SCAN is usually too narrow, so it needn't be nearer the real one than the gap without."], "caution": "The crystal's structure or ground state is in some doubt; see the notes after the results.", "values": {"r²SCAN_gap_without_the_coupling_eV": 4.7, "r²SCAN_gap_with_the_coupling_eV": 4.55, "valence_top_at": "near k = (0, 0, 0.29)", "conduction_bottom_at": "near k = (0, 0.25, 0.17)", "valence_spin_splitting_meV": 15, "conduction_spin_splitting_meV": 29}, "structure": {"cell": {"a": 9.019, "b": 9.086, "c": 9.698}, "sites": [["Te", "4a", 0.0446, 0.1529, 0.0336], ["Te", "4a", 0.0632, 0.6724, 0.9165], ["S", "4a", 0.1597, 0.4589, 0.2165], ["O", "4a", 0.0445, 0.3508, 0.1754], ["O", "4a", 0.1327, 0.5081, 0.3604], ["O", "4a", 0.1586, 0.5865, 0.1229], ["O", "4a", 0.1915, 0.6108, 0.7138], ["F", "4a", -0.0067, 0.9766, 0.6027], ["F", "4a", 0.0857, 0.9704, 0.9406], ["F", "4a", 0.0656, 0.2213, 0.7298], ["F", "4a", 0.1057, 0.2005, 0.4721], ["F", "4a", 0.1515, 0.0767, 0.1805], ["F", "4a", 0.2297, 0.2195, 0.9672]], "relaxed_in": "r²SCAN", "starting_structure": "a calculated one from the Materials Project"}, "ground_state": {"method": "r²SCAN", "program": "dft", "energy_above_hull_meV_per_atom": 0, "magnetic_order": "none"}, "notes_on_the_results": {"notes": ["Without the coupling, neither edge is a threefold level that lies clear of the other bands, so no split-off energy is given.", "Spins at the valence edge: the band's two branches lie 15 meV apart. The edge lies 0.135 Å⁻¹ from the zone-boundary point k = (0, 0, 0.5), where time reversal makes them meet, and 23 meV higher than the band there. That is more than the splitting, so the edge has been moved by something else, and no linear coefficient describes it. Close to that point the band's branches part by 2αk, with α of 0.32 eV Å along [0 0 1] and next to nothing across it, which doesn't count as the edge's.", "Spins at the conduction edge: the band's two branches lie 29 meV apart. The edge is a valley away from the k-points at which time reversal makes them meet, so it has no linear coefficient.", "The remaining notes are on the crystal's structure and ground state.", "The ground state's band edges weren't searched for again with spin–orbit coupling, so its gap with that may be too wide."]}, "run_times": {"this_property": ["r²SCAN+SOC single point with band energies (52 atoms, 3×3×3 k-mesh, with a search for the band edges over many further k-points): 7.7 min on 16 vCPUs (AMD EPYC)."]}}